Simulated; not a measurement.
{"step": "Ru(Me-amd)2(CO)2* → Ru(Me-amd)(CO)2* + Me-amd*", "covered_by": "Al*, 10 in the cell, or 5.9 a nm²", "abbreviations": {"Me-amd": "N,N'-dimethylacetamidinate, C4H9N2"}, "face": "Ru(10-15)", "about": "Part of a network of reactions for the thermal atomic layer deposition of Ru on itself. The slab was cut from the crystal at rev-vdW-DF2's lattice (a = 2.711, c = 4.276 Å), and is 7.2 Å thick, with its lowest 50% of atoms held. It has narrow (0001) terraces, between steps of both close-packed sorts. In rev-vdW-DF2's tests of this slab with Cl, CO and an adatom, a finer k-mesh than the energies' moved an energy of adsorption by up to 0.01 eV (0.6%), a wider cell (where the site was the same) by 0.01 eV (0.6%), and more held layers by 0.13 eV (7.0%), where the percentages are of those energies' mean size.", "method": "Plane-wave PAW DFT in our DFT code. rev-vdW-DF2 made the structures and vibrations, from starts that learned potentials proposed, and r²SCAN+rVV10, optB88-vdW and RPBE are single points on those structures. optB88-vdW is close kin to rev-vdW-DF2, so their agreement shows little. RPBE has no dispersion, so it binds large fragments too weakly, to the slab and to each other. A star marks what is adsorbed. Energies are electronic, with no zero-point energy unless they say so. PET-MAD ran with D3 dispersion. The slab is Ru100, with its lowest 50 atoms held, in a cell of 1.69 nm² by 25 Å, with a dipole correction. Its k-mesh is 2×2 shifted for structures and 2×2 shifted for energies, which are extrapolated from a Gaussian smearing of 0.2 eV. Each energy had a search for lower electronic states. rev-vdW-DF2's also tested for a magnet, and the other methods have spin only where it found one. In a bond or a structure the slab's atoms are marked (s) and the layer's (l), and z is from the slab's highest atom under the layer alone. Atoms count as bonded within 1.22 times the sum of their covalent radii plus 0.1 Å, and hollows of different stacking aren't told apart. Wavenumbers are with the slab held still, so by the reduced mass the stretch of a bond to one of its atoms is too low, by up to about half where that atom is much the lighter. The layer is held still too, so the stretch of a heavy atom's bond to one of its light atoms can be several times too low. The layer serves as the surface. Its atoms stay near their places in the lowest arrangement found in which all touch the slab, and none of the slab's moves by over about 1.8 Å. Each energy is taken against that layer alone. Whatever the equation names is added to the whole layer. Whether such a layer would form, or last at a process's temperature, isn't tested here. Each reactant and product is at its lowest found, in a cell of its own with the whole layer.", "the_layer_alone_in_rev-vdW-DF2": {"copies_by_their_bonds": {"Al to 5 Ru": 10}, "contacts_of_bonding_length_between_copies": {"Al–Al": 10}}, "search": "The learned potential PET-MAD began 32 scans, and refined the lowest. DFT tried 2 of its lowest paths, and a lower one may exist. Moves between sites are taken to be faster than the step.", "known_errors": ["Against 15 barriers of small molecules on Ru, Rh, Ir and NiAl, derived from measurements (three are those of functionals that match molecular beams, one of them RPBE), the mean absolute error was 0.41 eV (46% of the mean size) in rev-vdW-DF2, 0.50 (55%) in r²SCAN+rVV10, 0.35 (39%) in optB88-vdW and 0.16 (18%) in RPBE. On average rev-vdW-DF2 put the 7 from the gas 0.56 eV (77%) too low, the 5 splittings on the surface 0.29 eV (31%) too low and the 3 recombinations 0.28 eV (22%) too high. In rev-vdW-DF2, 29 differences between them of over 0.2 eV (0.87 on average) were 58% off, and 86% had the right sign. So rev-vdW-DF2 missed our pass mark (0.2 eV and 25%, with differences under 50% off and 85% right in sign). RPBE met it. Trends between faces are barely tested. No measured case had a halogen, a precursor or a large ligand, or was on Mo or a silicide.", "In all 26 whole reactions that were checked against tabulated enthalpies (of metal halides, carbonyls and RuO₄), all four methods put the way from the gaseous precursor to the film too far uphill, by a mean 1.6 to 1.9 eV a molecule (47% to 57% of the mean size). Their spread doesn't show this error, and how it's shared among the steps is unknown.", "That check is of clean faces. Among spectators only two values were checked, water's binding among O on Ru and CO's barrier to burning among O on Rh (with 0.44 of a layer, against the measured 0.5), and the mean absolute error was 0.18 eV (20% of the mean size) in rev-vdW-DF2, 0.33 (37%) in r²SCAN+rVV10, 0.18 (21%) in optB88-vdW and 0.27 (30%) in RPBE. These are too few for a pass.", "A lower arrangement may exist. A fragment that is no step's reactant has seldom had such a start.", "Of 161 random states and tops on covered faces, a search twice as long from another seed found one lower by over 0.1 eV for 29 (18%), by 1.12 eV at most, and only a higher one for 25. It found one for 1 of the 2 that had none.", "In 14 random cases with no spin in the narrower cells, VASP's r²SCAN+rVV10 gave the saddles' heights over their two ends within 0.008 eV of this program's on average (1.0% of their mean size), and 0.04 eV at worst."], "outcome": "The top is a saddle that was converged on DFT's forces, with a negative curvature along its mode. DFT relaxations from its two sides gave the structures before and after it. Those could stop at 0.05 eV/Å, so either may be a shelf and no true minimum. It's the highest point of a path of several stages, not all of which DFT followed.", "top_above_the_reactants_eV": {"covered": {"rev-vdW-DF2": 0.06, "r²SCAN+rVV10": 0.06, "optB88-vdW": 0.04, "RPBE": 0.0, "range": "0.06 eV, of values near zero (0.02 eV without RPBE)"}, "clean": {"rev-vdW-DF2": 0.14, "r²SCAN+rVV10": 0.12, "optB88-vdW": 0.08, "RPBE": 0.04}}, "top_above_the_free_molecule_eV": {"covered": {"rev-vdW-DF2": -4.1, "r²SCAN+rVV10": -4.65, "optB88-vdW": -4.21, "RPBE": -1.04, "range": "3.61 eV, 103% of their mean size (0.55 eV without RPBE)", "signs": "agree"}, "clean": {"rev-vdW-DF2": -5.53, "r²SCAN+rVV10": -6.32, "optB88-vdW": -5.47, "RPBE": -1.84}}, "rise_of_the_top_from_the_clean_face_eV": {"rev-vdW-DF2": 1.43, "r²SCAN+rVV10": 1.67, "optB88-vdW": 1.25, "RPBE": 0.8, "range": "0.87 eV, 68% of their mean size (0.42 eV without RPBE)", "signs": "agree"}, "rates": {"about": "By transition-state theory, at kT/h over the highest in free energy of the top and the two sides, with no tunnelling, diffusion or count of equivalent paths. Where two fragments meet, a constant is per site, and is to be multiplied by both coverages. The adsorbate's atoms vibrate harmonically on a rigid slab, with imaginary modes and those under 50 cm⁻¹ raised to that, which understates the entropy of what is loosely bound. They leave out the layer's own vibrations and the entropy of its arrangements. The products apart have no energy here, so no rise to them is counted.", "°C": [200, 300, 400], "forward": {"rev-vdW-DF2_zero_point_change_to_the_top_eV": -0.02, "rev-vdW-DF2_prefactor_over_the_top_at_300_°C_per_s": "9.0e+12", "log10_rate_constant_per_s": {"rev-vdW-DF2": [12.5, 12.6, 12.7], "r²SCAN+rVV10": [12.5, 12.6, 12.7], "optB88-vdW": [12.7, 12.8, 12.8], "RPBE": [13.0, 13.1, 13.1], "range": [0.5, 0.5, 0.4], "range_without_RPBE": [0.2, 0.2, 0.1]}}, "from_the_gas": {"about": "Of an ideal gas that is trapped at every collision, and then either leaves or takes this step, on 15 sites a nm².", "collisions_per_site_and_s_at_10_Pa": [4500.0, 4100.0, 3700.0], "log10_chance_per_collision": {"rev-vdW-DF2": [0.0, 0.0, 0.0], "r²SCAN+rVV10": [0.0, 0.0, 0.0], "optB88-vdW": [0.0, 0.0, 0.0], "RPBE": [-1.4, -3.2, -4.3], "range": [1.4, 3.2, 4.3], "range_without_RPBE": [0.0, 0.0, 0.0]}}}, "in_rev-vdW-DF2": {"apart": {"Ru(Me-amd)2(CO)2*": "Ru to 1 Al and 1 Ru; N to 1 Al (×3); N to 1 Ru; C to 1 Ru; O to 1 Al"}, "along_the_path": {"before": {"eV_against_the_top_on_the_structures_mesh": -0.07, "parting_Ru1–N6_Å": 2.24, "bonded": "Ru to 1 Al and 1 Ru; N to 1 Al (×3); N to 1 Ru; C to 1 Ru; O to 1 Al"}, "top": {"eV_against_the_top_on_the_structures_mesh": 0.0, "parting_Ru1–N6_Å": 2.64, "bonded": "Ru to 1 Al and 2 Ru; N to 1 Al (×3); N to 1 Ru; C to 1 Ru; O to 1 Al"}, "after": {"eV_against_the_top_on_the_structures_mesh": -0.3, "parting_Ru1–N6_Å": 3.66, "bonded": "Ru to 1 Al and 2 Ru; N to 1 Al (×3); N to 1 Ru; C to 1 Ru; O to 1 Al"}}, "at_the_top": {"bonds_to_the_slab_Å": {"Ru1–Al(l)": [2.63], "Ru1–Ru(s)": [2.77, 3.04], "N6–Al(l)": [1.96], "N12–Al(l)": [2.03], "N21–Ru(s)": [2.26], "N27–Al(l)": [1.95], "C34–Ru(s)": [2.02], "O35–Al(l)": [1.95]}, "own_bonds_Å": {"C2–N6": 1.47, "N6–C7": 1.36, "C7–C8": 1.5, "C7–N12": 1.33, "N12–C13": 1.46, "Ru1–N21": 2.1, "C17–N21": 1.47, "N21–C22": 1.41, "C22–C23": 1.51, "C22–N27": 1.33, "N27–C28": 1.47, "Ru1–C32": 1.87, "C32–O33": 1.17, "Ru1–C34": 1.93, "C34–O35": 1.27}, "bader_charge_e": -2.21, "bader_charges_e": {"Ru1": 0.45, "C2": 0.3, "N6": -1.34, "C7": 0.99, "C8": 0.01, "N12": -1.32, "C13": 0.31, "C17": 0.32, "N21": -0.98, "C22": 0.88, "C23": 0.03, "N27": -1.34, "C28": 0.31, "C32": 0.8, "O33": -1.14, "C34": 0.48, "O35": -1.32}, "work_function_eV": {"the_layer_alone": 4.55, "with_it": 3.67}, "wavenumbers_cm-1": "100i 45 52 62 73 89 96 99 107 114 136 149 168 176 179 196 205 214 220 230 256 263 272 277 289 296 328 351 354 361 404 417 431 458 467 474 486 509 511 520 541 551 602 607 623 780 810 943 948 989 994 1005 1021 1070 1072 1075 1091 1093 1106 1109 1133 1136 1141 1256 1340 1341 1344 1348 1369 1375 1378 1394 1401 1408 1414 1417 1422 1434 1435 1440 1445 1450 1453 1465 1479 1482 1884 2894 2900 2911 2916 2924 2944 2954 2979 2981 2994 2998 2998 3000 3012 3017 3028 3087 3098", "structure_Å": "Ru1 0.00 0.00 2.46; C2 -2.67 2.09 3.44; H3 -2.38 1.85 4.47; H4 -2.03 2.91 3.09; H5 -3.71 2.44 3.43; N6 -2.46 0.94 2.54; C7 -2.86 -0.29 2.95; C8 -3.85 -0.45 4.07; H9 -3.43 -1.06 4.89; H10 -4.18 0.51 4.47; H11 -4.72 -0.99 3.68; N12 -2.40 -1.35 2.30; C13 -2.89 -2.66 2.74; H14 -2.63 -2.84 3.80; H15 -3.98 -2.74 2.61; H16 -2.44 -3.44 2.12; C17 2.81 -0.98 2.86; H18 3.56 -1.78 2.78; H19 3.13 -0.11 2.28; H20 2.72 -0.64 3.90; N21 1.52 -1.43 2.30; C22 0.92 -2.44 3.08; C23 1.27 -2.59 4.54; H24 1.59 -1.65 5.01; H25 0.41 -2.97 5.11; H26 2.08 -3.33 4.65; N27 0.20 -3.40 2.51; C28 -0.30 -4.52 3.30; H29 -0.89 -5.18 2.65; H30 -0.94 -4.20 4.14; H31 0.54 -5.11 3.72; C32 0.06 0.41 4.29; O33 0.08 0.71 5.42; C34 1.07 1.43 1.73; O35 2.02 2.11 2.21; Ru(s) 1.30 -1.31 0.05; Ru(s) 0.13 1.18 -0.03; Al(l) -1.38 -1.17 0.55; Al(l) -2.36 1.38 0.63; Al(l) 0.13 -3.52 0.57; Al(l) 3.20 2.84 0.84"}}, "notes": ["Ru(Me-amd)2(CO)2* is bound differently on the clean face (Ru to 2 Ru; N to 1 Ru (×3); C to 1 Ru (×3); N to 2 Ru; O to 1 Ru), so the two faces' values are of unlike states.", "The two faces' tops are bound in unlike ways, so their difference includes a change of path."], "doubts": ["Some of these results are doubtful; see the notes after them."], "notes_on_the_results": {"doubts": ["In rev-vdW-DF2 1 of 4 starts of Ru(Me-amd)2(CO)2* on the clean face didn't stay as they were. The lowest of those became Ru(Me-amd)(CO)2* + Me-amd*, 0.19 eV below the given state, which may be short-lived."]}, "run_times": ["a search for a fragment's layers with the learned potential PET-MAD (135 atoms): 1,962 s on 16 vCPUs (AMD EPYC).", "anneals by molecular dynamics, and relaxations with a learned potential, and not DFT (110 atoms): 121 s on one shared H100.", "relaxations with a learned potential, and not DFT (110 atoms): 2 s on one shared H100.", "rev-vdW-DF2 relaxation of a slab in our DFT code, 2 runs (110 atoms): 91 to 99 s each on 16 vCPUs (AMD EPYC).", "rev-vdW-DF2 single point on a slab in our DFT code, with a search for lower electronic states, 4 runs (110 to 145 atoms): 51 to 970 s each on 16 vCPUs (AMD EPYC, Intel Xeon).", "a search for a fragment's poses with the learned potential PET-MAD (145 atoms): 4,060 s on 16 vCPUs (Intel Xeon).", "a search for a step's saddles with the learned potential PET-MAD (145 atoms): 2,185 s on 16 vCPUs (Intel Xeon).", "rev-vdW-DF2 search for a saddle and its ends in our DFT code, with the learned potential PET-MAD choosing the steps (145 atoms): 6,305 s on 16 vCPUs (Intel Xeon).", "r²SCAN+rVV10 single point on a slab in our DFT code, with a search for lower electronic states, 2 runs (110 to 145 atoms): 365 to 810 s each on 16 vCPUs (AMD EPYC, Intel Xeon).", "optB88-vdW single point on a slab in our DFT code, with a search for lower electronic states, 2 runs (110 to 145 atoms): 91 to 191 s each on 16 vCPUs (AMD EPYC, Intel Xeon).", "RPBE single point on a slab in our DFT code, with a search for lower electronic states, 2 runs (110 to 145 atoms): 54 to 152 s each on 16 vCPUs (AMD EPYC, Intel Xeon).", "rev-vdW-DF2 force constants of an adsorbate by finite differences in our DFT code, 6 runs (145 atoms): 1,322 to 4,943 s each on 16 vCPUs (AMD EPYC, Intel Xeon)."]}